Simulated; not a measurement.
{"formula": "CaSbAsO6", "space_group": "P-31c", "property": "electronic permittivity and Born charges", "method": {"name": "HSE06 perturbation theory, with the ions held, on the structure from r²SCAN", "program": "dft", "known_error": "In our tests of HSE06 on 19 crystals without moments, the electronic permittivity was typically 2% from the measured one, and at worst 35% too low."}, "notes": ["The indices and the reflectance, at normal incidence, hold well below the gap and above the vibrations, and the polarisability is by Clausius and Mossotti's relation. A single permittivity is a mean over directions, and the single index and the reflectance follow from the mean electronic permittivity. The principal indices are listed lowest first, and the birefringence is their spread.", "Tensors have x along a and y in the plane of a and b, and a Born tensor is that of the atom at its site's listed position, with a row for each direction of the field.", "The structure's stability wasn't tested in HSE06.", "The values leave out spin–orbit coupling.", "The remaining notes are on the crystal's structure and ground state.", "The gap in r²SCAN is typically 20 to 30% too narrow, by our tests."], "values": {"electronic_permittivity": 3.25, "refractive_index": 1.8, "principal_refractive_indices": [1.683, 1.862, 1.862], "birefringence": 0.179, "reflectance_below_the_gap": 0.082, "electronic_polarisability_Å3_per_formula_unit": 11.5, "electronic_permittivity_tensor": [[3.47, 0, 0], [0, 3.47, 0], [0, 0, 2.83]], "born_charges_e": [{"site": "Ca", "mean": 2.62, "tensor": [[2.41, 0, 0], [0, 2.41, 0], [0, 0, 3.03]]}, {"site": "Sb", "mean": 4.34, "tensor": [[5.03, 0, 0], [0, 5.03, 0], [0, 0, 2.95]]}, {"site": "As", "mean": 4.32, "tensor": [[5.0, 0, 0], [0, 5.0, 0], [0, 0, 2.96]]}, {"site": "O", "mean": -1.88, "tensor": [[-2.22, -0.4, 0.06], [-0.36, -1.92, -0.37], [0.16, -0.4, -1.49]]}]}, "structure": {"cell": {"a": 5.058, "c": 10.092}, "sites": [["Ca", "2b", 0, 0, 0], ["Sb", "2c", "1/3", "2/3", 0.25], ["As", "2d", "2/3", "1/3", 0.25], ["O", "12i", 0.021, 0.3829, 0.6453]], "relaxed_in": "r²SCAN", "starting_structure": "a calculated one from the Alexandria database"}, "ground_state": {"method": "r²SCAN", "program": "dft", "energy_above_hull_meV_per_atom": 15, "magnetic_order": "none"}, "run_times": {"this_property": ["HSE06 single point (18 atoms, 12 k-points): 8 s on 16 vCPUs (Intel Xeon).", "HSE06 DFPT permittivity and Born charges with their ground state (18 atoms, 12 k-points, further k-points of its own for the field's response): 54 s on 16 vCPUs (Intel Xeon).", "Together these used 17 vCPU-minutes."]}}